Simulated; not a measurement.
{"formula": "KSrVO4", "space_group": "P2_12_12_1", "property": "band gap under pressure", "method": {"name": "r²SCAN, from cells of slightly less and more volume with the shape and atoms relaxed, at 0 K", "program": "dft", "known_error": "In our tests of r²SCAN on nine mostly stiff crystals without moments, the gap's dE/d ln V was on average 1.0 eV from the measured one and its dE/dP 7 meV per GPa, though a soft crystal's error per GPa can be many times that."}, "notes": ["The remaining notes are on the crystal's structure and ground state.", "In a chromate or an alkali metal's vanadate, the gap in r²SCAN can be too wide, as four were by 15 to 23% in our tests."], "caution": "Some of these results are doubtful; see the notes after them.", "structure": {"cell": {"a": 5.829, "b": 7.445, "c": 9.942}, "sites": [["K", "4a", 0.0165, 0.0926, 0.4224], ["Sr", "4a", 0.0208, 0.2505, 0.8013], ["V", "4a", 0.0157, 0.5253, 0.4161], ["O", "4a", 0.0066, 0.4299, 0.5732], ["O", "4a", 0.0684, 0.7477, 0.4367], ["O", "4a", 0.2362, 0.9843, 0.1687], ["O", "4a", 0.2439, 0.443, 0.3276]], "relaxed_in": "r²SCAN", "starting_structure": "a measured one from the Crystallography Open Database"}, "values": {"gap_slope_with_pressure_meV_per_GPa": 10.5, "gap_slope_with_log_volume_eV": -0.67, "least_direct_gap_slope_with_log_volume_eV": -0.63, "hydrostatic_bulk_modulus_GPa": 63.6}, "ground_state": {"method": "r²SCAN", "program": "dft", "energy_above_hull_meV_per_atom": 0, "band_gap_eV": 4.27, "magnetic_order": "none"}, "notes_on_the_results": {"notes": ["With 2% less and more volume (steps of 0.02 in ln V), and the shape and atoms relaxed, the pressure changes by +1.33 and −1.21 GPa, which is a bulk modulus of 63.6 GPa. Each 1% of volume changes a by 0.35%, b by 0.36% and c by 0.30%.", "The r²SCAN gap changes by +13 meV when squeezed and by −14 meV when stretched, so dE/d ln V is −0.67 eV and dE/dP is 10.5 meV per GPa.", "The least direct gap changes by +13 meV when squeezed and by −12 meV when stretched, so its dE/d ln V is −0.63 eV and its dE/dP is 9.8 meV per GPa.", "A slope of under 1 eV in the volume is within the method's error, so even its sign is unsure."]}, "run_times": {"this_property": ["r²SCAN relaxation in a fixed cell, 6 runs (28 atoms, 90 k-points): from 20 s to 47 s (both of those: 3 steps) on 16 vCPUs, summing to 3.2 min.", "r²SCAN single point with band energies, 3 runs (28 atoms, 24 k-points, bands at 55 k-points): 18 to 48 s each on 16 vCPUs, summing to 85 s.", "Together these used 74 vCPU-minutes."]}}